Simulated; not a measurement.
{"formula": "Hf3Ni3Bi4", "space_group": "I-43d", "property": "electric field gradients and quadrupole couplings", "method": {"name": "r²SCAN", "program": "our DFT code", "known_error": "In our tests on 74 crystals, 83 quadrupole couplings of various elements lay typically 10% from the measured ones, and within 25% four times in five, though small ones can be far off."}, "notes": ["The gradients are for atoms at rest. Vzz is the tensor's principal value of largest size. A coupling is the size of eQVzz/h, for the isotope's tabulated quadrupole moment Q (Stone, IAEA, INDC(NDS)-0833, 2021, and for Bi arXiv:2503.19488). The gradients are calculated with harder PAW data than usual, which can change the gradients at elements other than Bi by about a tenth.", "Spin–orbit coupling is left out, which can move the gradients at and beside Hf and Bi. In our tests it moved some heavy elements' by next to nothing, and Bi's in Bi₂Se₃ by over half.", "The gradient at Ni is less sure than the known error says. In our repeats of gradients over 0.3 × 10²¹ V/m² that passed our other checks, our DFT code's and VASP's sizes differed by over a quarter at 17 of 48 sites of Ni and 12 of 44 of Ir, against 4% of all others.", "The remaining notes are on the crystal's structure and ground state.", "With spin–orbit coupling a gap in r²SCAN is usually too narrow, so it needn't be nearer the real one than the gap without."], "caution": "The crystal's structure or ground state is in some doubt; see the notes after the results.", "values": {"sites": {"Hf": {"Vzz_1e21_V_per_m2": 8.89, "asymmetry": 0.0, "isotope": "177Hf", "quadrupole_coupling_size_MHz": 724, "highest_NQR_line_MHz": 155}, "Ni": {"Vzz_1e21_V_per_m2": 1.61, "asymmetry": 0.0, "isotope": "61Ni", "quadrupole_coupling_size_MHz": 6.31, "highest_NQR_line_MHz": 3.15}, "Bi": {"Vzz_1e21_V_per_m2": -20.1, "asymmetry": 0.0, "Vzz_axis": "along ⟨111⟩", "isotope": "209Bi", "quadrupole_coupling_size_MHz": 205, "highest_NQR_line_MHz": 34.2}}}, "structure": {"cell": {"a": 9.269}, "sites": [["Hf", "12a", 0.375, 0, 0.25], ["Ni", "12b", 0.875, 0, 0.25], ["Bi", "16c", 0.0843, 0.0843, 0.0843]], "relaxed_in": "r²SCAN", "starting_structure": "a calculated one from the Open Quantum Materials Database"}, "ground_state": {"method": "r²SCAN", "program": "our DFT code", "energy_above_hull_meV_per_atom": 110, "magnetic_order": "none"}, "notes_on_the_results": {"notes": ["Among the atoms of Bi, Vzz lies along 4 different directions.", "By Löwdin's projections, Bi's p orbital along the axis of Vzz holds 1.29 electrons, and the two across it 1.19 each on average. These counts move charge from anions to cations, so they compare only between sites with like neighbours, and to about 0.03 electron. In our tests an imbalance of under 0.2 electron followed the gradient poorly.", "The remaining notes are on the crystal's structure and ground state.", "The ground state's band edges weren't searched for again with spin–orbit coupling, so its gap with that may be too wide.", "Spin–orbit coupling narrows the gap in r²SCAN little, if at all. In our tests on such compounds of Pb, Bi or Po, that gap was typically 20 to 30% narrower than HSE06's, which may itself be too wide."]}, "run_times": {"this_property": ["Our DFT code, r²SCAN single point with electric field gradients (20 atoms, 5×5×5 k-mesh, 800 eV cutoff): 3.2 min on 4 vCPUs (Intel Xeon).", "Our DFT code, r²SCAN single point (20 atoms, 5×5×5 k-mesh): 65 s on 4 vCPUs (Intel Xeon).", "Together these used 17 vCPU-minutes."]}}